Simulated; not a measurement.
{"formula": "TbIr3B2", "space_group": "P6/mmm", "property": "Mössbauer parameters", "of": {"nucleus": "193Ir"}, "method": {"name": "r²SCAN", "program": "our DFT code", "known_error": "These runs use's own PAW data, which differ from the ground state's."}, "notes": ["Spin–orbit coupling is left out, which can move the gradients at and beside Ir. In our tests it moved some heavy elements' by next to nothing, and Bi's in Bi₂Se₃ by over half.", "The remaining notes are on the crystal's structure and ground state.", "Tb is calculated as trivalent, with its 4f electrons held in the core, so their moment and levels are left out. Its PAW file is pslibrary's, regenerated with an added f projector that was set by agreement with VASP.", "The ground state's values with spin–orbit coupling are our DFT code's without it, plus the changes that VASP finds in r²SCAN, since our DFT code can't add it with our PAW files that hold 4f electrons in the core."], "structure": {"cell": {"a": 5.448, "c": 3.121}, "sites": [["Tb", "1a", 0, 0, 0], ["Ir", "3g", 0.5, 0, 0.5], ["B", "2c", "1/3", "2/3", 0]], "relaxed_in": "r²SCAN", "starting_structure": "a calculated one from the Materials Project"}, "values": {"sites": {"Ir": {"isomer_shift_mm_per_s": 0.03, "quadrupole_splitting_mm_per_s": 2.55, "Vzz_1e21_V_per_m2": 16.0, "asymmetry": 0.46, "Vzz_axis": "along c"}}}, "ground_state": {"method": "r²SCAN", "program": "our DFT code", "energy_above_hull_meV_per_atom": 8, "magnetic_order_without_4f_moments": "none"}, "notes_on_the_results": {"notes": ["The parameters are for atoms at rest. Velocities are for the γ ray of 73 keV. The splitting has the sign of eQVzz, for the ground level's tabulated quadrupole moment Q of +751 mb (Stone, IAEA, INDC(NDS)-0833, 2021).", "By Löwdin's projections in our DFT code, Ir's d orbitals hold 7.86 electrons, and dxy + dx²−y² − (dxz + dyz)/2 − dz² is +0.07, with z along the axis of Vzz. These counts move charge from anions to cations, so they compare only between sites with like neighbours, and to about 0.03 electron. A positive imbalance makes Vzz more positive, but uneven p orbitals, which aren't counted, often outweigh it.", "The isomer shift is against Ir metal, from the density at the nucleus by a straight line that is fitted to the measured shifts of 7 sites. So few sites make the known error itself unsure, and five of them are complex ions, which we calculated in salts of our own choice. Any hyperfine field from the 4f moments of Tb is left out."]}, "run_times": {"this_property": ["Our DFT code, r²SCAN single point with electric field gradients (6 atoms, 5,850 k-points): 40 s on 4 vCPUs (Intel Xeon).", "Our DFT code, r²SCAN single point with electric field gradients on a coarser k-mesh as a check (6 atoms, 2,880 k-points): 15 s on 4 vCPUs (Intel Xeon).", "Our DFT code, r²SCAN single point (6 atoms, 1,296 k-points): 7 s on 4 vCPUs (AMD EPYC).", "Together these used 4.1 vCPU-minutes."]}}